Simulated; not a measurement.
{"formula": "Sr2NbMoO6", "space_group": "Fm-3m", "property": "electric field gradients and quadrupole couplings", "method": {"name": "r²SCAN+U (U = 2.7 eV on Mo)", "program": "dft", "known_error": "In our tests on 74 crystals, none a known magnet or with a U, 83 quadrupole couplings lay typically 10% from the measured ones, but small ones can be far off, and in four salts with nearly degenerate d orbitals Fe's Mössbauer splittings were mostly 1.6 to 3 times too large."}, "notes": ["The gradients are for atoms at rest. Vzz is the tensor's principal value of largest size. A coupling is the size of eQVzz/h, for the isotope's tabulated quadrupole moment Q (Stone, IAEA, INDC(NDS)-0833, 2021).", "The remaining notes are on the crystal's structure and ground state.", "The gap in r²SCAN+U may be too narrow, but a U on Mo or W can also open a gap in a crystal that is really a metal.", "r²SCAN+U can choose the wrong magnetic order, or give one to a crystal that really has none."], "values": {"sites": {"Sr": {"Vzz_1e21_V_per_m2": -0.02, "asymmetry": 0.0, "isotope": "87Sr", "quadrupole_coupling_size_MHz": 0.15, "highest_NQR_line_MHz": 0.025}, "Nb": {"Vzz_1e21_V_per_m2": -0.23, "asymmetry": 0.0, "isotope": "93Nb", "quadrupole_coupling_size_MHz": 1.77, "highest_NQR_line_MHz": 0.295}, "Mo": {"Vzz_1e21_V_per_m2": -0.07, "asymmetry": 0.0, "isotope": "95Mo", "quadrupole_coupling_size_MHz": 0.037, "highest_NQR_line_MHz": 0.011}, "O": {"Vzz_1e21_V_per_m2": 1.76, "asymmetry": 0.17, "Vzz_axis": "along ⟨100⟩ (along its bonds to Mo and Nb)", "isotope": "17O", "quadrupole_coupling_size_MHz": 1.09, "highest_NQR_line_MHz": 0.326}}}, "structure": {"cell": {"a": 8.093}, "sites": [["Sr", "8c", 0.25, 0.25, 0.25], ["Nb", "4a", 0, 0, 0], ["Mo", "4b", 0.5, 0.5, 0.5], ["O", "24e", 0.2439, 0, 0]], "relaxed_in": "r²SCAN+U (U = 2.7 eV on Mo)", "starting_structure": "a calculated one from the Alexandria database"}, "ground_state": {"method": "r²SCAN+U", "program": "dft", "energy_above_hull_meV_per_atom": 21, "magnetic_order": "antiferromagnetic"}, "notes_on_the_results": {"notes": ["By Löwdin's projections, O's p orbital along the axis of Vzz holds 1.62 electrons, and the two across it 1.69 each on average. These counts move charge from anions to cations, so they compare only between sites with like neighbours, and to about 0.03 electron. In our tests an imbalance of under 0.2 electron followed the gradient poorly.", "The gradients are those of the magnetic state, whose order, uneven filling of the orbitals or slight distortion can give a site a gradient or an asymmetry that the structure's symmetry forbids. Where it makes a site's atoms differ, the largest is given. Vzz runs from +1.66 to +1.76 at O. An NQR line leaves out the hyperfine field of that order, which would split it.", "The remaining notes are on the crystal's structure and ground state.", "The crystal lies 21 meV per atom above another structure of this formula, one from Alexandria in space group P2_1/c."]}, "run_times": {"this_property": ["r²SCAN+U single point with electric field gradients (20 atoms, 150 k-points, spin-polarised): 21 s on 16 vCPUs (Intel Xeon).", "r²SCAN+U single point (20 atoms, 150 k-points, spin-polarised): 37 s on 16 vCPUs (Intel Xeon).", "Together these used 15 vCPU-minutes."]}}